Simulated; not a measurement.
{"formula": "Ag2AuGa8", "space_group": "C2/m", "property": "Bader charges", "method": {"name": "r²SCAN, with Bader's analysis of the density", "program": "our DFT code", "known_error": "In our tests on over 100 crystals, our DFT code's and VASP's mean charges of an element differed by 0.01 e in the median, and by about 0.3 e at most, in perchlorates, where our DFT code's match a calculation with all the electrons."}, "notes": ["Sites are numbered by element in the order of the structure's list, and are given only where an element's atoms differ by 0.05 e or more.", "A Bader charge is not an oxidation state: in a salt it's usually smaller, and in an alloy it also counts how the atoms share the space.", "Our own script averages the atoms' charges, and gives any maximum of the density on a bond between two like atoms of a non-metal or metalloid to those atoms.", "Electrons between the atoms, as in an electride, count as an atom's unless the density has a maximum there.", "The values leave out spin–orbit coupling."], "caution": "The crystal's structure or ground state is in some doubt; see the notes after the results.", "values": {"mean_charges_e": {"Ag": -0.2, "Au": -0.91, "Ga": 0.16}, "charges_of_unlike_sites_e": {"Ga1": 0.28, "Ga2": 0.13, "Ga3": -0.01, "Ga4": 0.26}, "mean_basin_volumes_Å3": {"Ag": 20.0, "Au": 23.6, "Ga": 17.6}}, "structure": {"cell": {"a": 13.646, "b": 4.289, "c": 7.312, "beta": 107.48}, "sites": [["Ag", "4i", 0.3965, 0, 0.3796], ["Au", "2a", 0, 0, 0], ["Ga", "4i", 0.0576, 0, 0.3737], ["Ga", "4i", 0.1746, 0, 0.8753], ["Ga", "4i", 0.2643, 0, 0.6023], ["Ga", "4i", 0.3823, 0, -0.0376]], "relaxed_in": "r²SCAN", "starting_structure": "a calculated one from the Alexandria database"}, "ground_state": {"method": "r²SCAN", "program": "our DFT code", "energy_above_hull_meV_per_atom": 105, "magnetic_order": "none"}, "notes_on_the_results": {"notes": ["The remaining notes are on the crystal's structure and ground state.", "The crystal's relaxation moved far from the starting structure.", "Started from a learned potential's guess instead, DFT relaxes the crystal into another form, with space group Immm and 18.50 Å³ per atom, which is 8 meV per atom lower, and which the energy above the hull doesn't count."]}, "run_times": {"this_property": ["Our DFT code, r²SCAN single point with Bader charges (11 atoms, 525 k-points): 21 s on 16 vCPUs (Intel Xeon)."]}}